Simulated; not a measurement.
{"formula": "Sc2HfFe9", "space_group": "R-3m", "property": "magnetocrystalline anisotropy and orbital moments", "method": {"name": "r²SCAN with spin–orbit coupling, in the projected form, by second variation, summed by tetrahedra, without the spins' canting", "program": "dft", "known_error": "On 20 ferromagnetic metals in our tests, given their measured structures and orders, it had the measured easy direction for 16 and the anisotropy constant within a factor of two for 10, but another order can reverse its sign. r²SCAN has no unique form for spins that can tilt. On 60 random magnets with small cells, in the DFT code but with smearing, older PAW data and coarser k-meshes, the spin–orbit part in its multicollinear form, which we trust less, differed from the projected form's by a median of 21%, and had the other sign for 6."}, "notes": ["With so heavy an element, second variation can be a third off a self-consistent result.", "The anisotropy is for 0 K, and includes the dipolar energy. We haven't tested the orbital moments against measurements.", "An element's sites are numbered as they come in the structure.", "The remaining notes are on the crystal's structure and ground state.", "r²SCAN puts the magnetic metals Cr, Fe and Co too low in energy beside many of their compounds, so one that has been made can seem unstable, most of all where that element is among its competing phases.", "r²SCAN can give a metal moments that are too large, or that the real one lacks, and can choose the wrong order."], "structure": {"cell": {"a": 4.942, "c": 23.974}, "sites": [["Sc", "6c", 0, 0, 0.1431], ["Hf", "3a", 0, 0, 0], ["Fe", "3b", 0, 0, 0.5], ["Fe", "6c", 0, 0, 0.3329], ["Fe", "18h", 0.1663, 0.8337, 0.2507]], "relaxed_in": "r²SCAN", "starting_structure": "a calculated one from the Alexandria database"}, "values": {"anisotropy_constant_MJ_per_m3": -1.06, "anisotropy_energy_meV_per_magnetic_atom": -0.12, "easy_plane_at_right_angles_to": "c", "direction_is_clear_of_the_k_point_error": true, "field_that_turns_it_out_of_the_plane_T": 2.1, "spin_magnetisation_T": 1.28, "orbital_moments_μB": {"spins along c": {"Sc": -0.001, "Hf": -0.047, "Fe1": 0.035, "Fe2": 0.042, "Fe3": 0.044}, "spins along a": {"Sc": -0.005, "Hf": -0.054, "Fe1": 0.043, "Fe2": 0.04, "Fe3": 0.043}}}, "ground_state": {"method": "r²SCAN", "program": "dft", "energy_above_hull_meV_per_atom": 57, "magnetic_order": "ferrimagnetic"}, "notes_on_the_results": {"notes": ["Spin–orbit coupling is added to the collinear state by second variation. In r²SCAN the spin moments within atomic spheres are Sc −0.64, Hf −0.57, Fe1 2.45, Fe2 2.58, Fe3 2.57 μB. The magnetic atoms are taken to be those of Fe1, Fe2 and Fe3.", "The spins lie in the plane at right angles to c. Along c they cost 0.125 meV per magnetic atom more, so K = −1.06 MJ/m³, to within about 0.02 from the k-points and how they are summed.", "In meV per magnetic atom, the energy along a less that along c is made of −0.137 from spin–orbit coupling in second variation with smearing, −0.004 from removing the smearing and +0.016 from the dipolar fields between the atoms (without a sample's shape). Half the change in each element's spin–orbit energy is Sc −0.003, Hf −0.007, Fe −0.128. That splits what two elements cause together equally between them, and would add up to the first part if second order were exact.", "Orbital moments are means over a site's atoms, projected on orthogonalised (Löwdin) atomic orbitals, in second variation, and positive where parallel to the atom's spin.", "As a magnet it has no easy axis, and so no magnetic hardness.", "The dipolar part is summed over the spin density of the run without spin–orbit coupling. It leaves out each atom's field on itself, taking an atom to be all the points that lie nearest to it. With touching spheres as the atoms, it would be +0.017 meV per magnetic atom, in place of +0.016.", "In its projected form, r²SCAN sees the spin density only along the direction that is being tested, so a tilt of the spins away from that direction has no exchange field. Symmetry lets the spins cant when they lie along some of these directions. The projected form leaves out the energy of that canting, which can exceed the whole anisotropy, and reverse its sign.", "The finest k-mesh has 2,048 points. The directions' energies are summed on it by tetrahedra, which have no smearing but converge more slowly with the k-mesh. The density, the spin and orbital moments and the elements' shares have a Gaussian smearing of 0.1 eV. The PAW data and the cutoff, of 561 eV, are the defaults of the DFT code."]}, "run_times": {"this_property": ["r²SCAN single point (12 atoms, 256 k-points, spin-polarised): 52 s on 4 vCPUs (Intel Xeon).", "NumPy and SciPy, dipolar sum over the spin density: 12 s on 4 vCPUs (Intel Xeon).", "r²SCAN single point with force-theorem magnetic anisotropy, continued from the converged state (12 atoms, 256 k-points, 2,048-point k-mesh for the non-self-consistent bands, spin-polarised): 12 min on 4 vCPUs (Intel Xeon).", "Together these used 50 vCPU-minutes."]}}